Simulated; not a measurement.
{"formula": "YFe2Al", "space_group": "Pmma", "property": "orbital make-up of the electronic states", "method": {"name": "r²SCAN, with Löwdin's projections of the states", "program": "our DFT code", "known_error": "In our tests on 61 crystals, our DFT code and VASP agreed within 0.05 eV on a centre and 1 point on a share nine times in ten, but another choice of orbitals often changes a share by 10 to 60% of itself, and typically moves a centre by 0.1 eV, or by 0.3 for an early metal's d and 0.7 for a metal's p."}, "notes": ["Our DFT code projects the states on free atoms' orbitals, made orthogonal by Löwdin's method, and our own script averages over energy, so counts and shares are approximate.", "A shell's centre is the mean energy of the middle 80% of its filled states, over all its element's atoms, and its marks are the means around their 10% and 90% points. Its count includes its share of the bonds, so a formally empty shell has one too.", "Energies are from the Fermi level, and states are counted down to −12 eV, or −17 for Y 4d and Al 3p. A shell may have gaps between its marks, so its centre is a mean and needn't be a level. Weight in a distant band can pull a mark far out, and the centre too.", "Densities of states are of both spins, and are converged to about 5%, except beside narrow peaks and in dips. Those at the Fermi level are averaged over about 0.1 eV, so beside a steep edge they take in its tail.", "The rest of the states lies in shells that aren't named, such as most elements' outer s, or in no orbital, as between the atoms. Most metals' empty p shells aren't projected on, so their neighbours' counts and shares take in part of that weight.", "The d shell of Y is wide enough to take in part of the neighbours' states, so its weight in the filled states and at the Fermi level can be too high.", "The remaining notes are on the crystal's structure and ground state.", "r²SCAN puts the magnetic metals Cr, Fe and Co too low in energy beside many of their compounds, so one that has been made can seem unstable, most of all where that element is among its competing phases.", "r²SCAN can give a metal moments that are too large, or that the real one lacks, and can choose the wrong order."], "caution": "The crystal's structure or ground state is in some doubt; see the notes after the results.", "structure": {"cell": {"a": 5.029, "b": 3.969, "c": 6.954}, "sites": [["Y", "2e", 0.25, 0, 0.3142], ["Fe", "2b", 0, 0.5, 0], ["Fe", "2e", 0.25, 0, 0.9047], ["Al", "2f", 0.25, 0.5, 0.6715]], "relaxed_in": "r²SCAN", "starting_structure": "a calculated one, made by putting other elements into a structure from the Materials Project or the Crystallography Open Database and relaxing it with the learned potential PET-OMat"}, "values": {"filled_shells": {"Y 4d": {"electrons_per_atom": 2.2, "centre_eV": -2.16, "lower_mark_eV": -5.1, "upper_mark_eV": -0.4}, "Fe 3d": {"electrons_per_atom": 6.8, "centre_eV": -2.36, "lower_mark_eV": -4.1, "upper_mark_eV": -0.7}, "Al 3p": {"electrons_per_atom": 2.4, "centre_eV": -2.48, "lower_mark_eV": -5.2, "upper_mark_eV": -0.7}}, "states_at_the_fermi_level_per_eV_per_atom": 0.49, "mean_states_per_eV_per_atom_in_ranges_from_the_fermi_level": {"−1.5 to 0 eV": 0.97, "−0.3 to 0 eV": 0.65, "0 to 0.3 eV": 0.51, "0 to 1.5 eV": 0.68}, "shares_at_the_fermi_level_percent": {"Fe 3d": 46, "Y 4d": 26, "Al 3p": 14, "the rest": 14}, "states_at_the_fermi_level_per_eV_per_atom_of_its_element": {"Y 4d": 0.5, "Fe 3d": 0.45, "Al 3p": 0.28}}, "ground_state": {"method": "r²SCAN", "program": "our DFT code", "energy_above_hull_meV_per_atom": 3, "magnetic_order": "ferromagnetic", "kind_of_order_is_decided_in_this_method": false}, "notes_on_the_results": {"notes": ["Within 1.5 eV of the Fermi level the density of states, per eV and atom and averaged over about 0.1 eV, is highest (1.35) at −1.05 eV. Within 1.5 eV of the Fermi level it is lowest (0.46) at +0.10 eV.", "The remaining notes are on the crystal's structure and ground state.", "The magnetic order is undecided, since the lowest states are too close to rank with confidence."]}, "run_times": {"this_property": ["Our DFT code, r²SCAN single point with density of states (8 atoms, 315 k-points, 2,210-point k-mesh for the density of states, spin-polarised): 41 s on 16 vCPUs (AMD EPYC)."]}}